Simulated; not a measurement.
{"formula": "Nb2CS2", "space_group": "R-3m", "property": "one free layer's structure and bands, and the energy to peel it off the crystal", "method": {"name": "r²SCAN+rVV10", "program": "dft", "known_error": "In our tests its exfoliation energies lay within the wide scatter of measurements for three crystals and 35% under the one measurement for a fourth, and of gapless layers only graphene has been compared, whose work function it put 0.3 eV too low."}, "notes": ["The layer's values leave out spin–orbit coupling.", "The shortest contact between the crystal's layers is S–S.", "The layer was relaxed with about 14 Å of vacuum between its images, keeping its symmetry, and wasn't tested for distortions or unstable vibrations. Its cell is converged to about 0.3% by its stress, with any steps made between relaxations in fixed cells.", "The space group and the ground state are the bulk crystal's, as are the sizes of the errors in the later notes, though their warnings about the method hold for the layer too."], "structure": {"free_layer": {"layer_group_in_its_standard_setting": "p-3m1", "cell": {"a": 3.278, "b": 3.278, "gamma": 120.0}, "columns": ["element", "x", "y", "height_Å"], "atoms": [["Nb", 0.6667, 0.3333, -1.19], ["Nb", 0.3333, 0.6667, 1.19], ["C", 0.0, 0.0, 0.0], ["S", 0.3333, 0.6667, -2.813], ["S", 0.6667, 0.3333, 2.813]], "relaxed_in": "r²SCAN+rVV10"}, "bulk_crystal": {"cell": {"a": 3.283, "c": 25.682}, "sites": [["Nb", "6c", 0, 0, 0.3797], ["C", "3a", 0, 0, 0], ["S", "6c", 0, 0, 0.2241]], "relaxed_in": "r²SCAN+rVV10", "starting_structure": "a calculated one from the Materials Project"}}, "values": {"exfoliation_energy_meV_per_Å2": 25.3, "exfoliation_energy_meV_per_atom": 47, "layer_band_gap_eV": 0.0, "layer_states_at_fermi_level_per_eV_per_atom": 0.29, "layer_work_function_eV": 5.79, "layer_magnetic_order": "none", "layer_thickness_between_outermost_nuclei_Å": 5.63, "layer_strain_when_freed_percent": -0.2, "layer_spacing_in_the_crystal_Å": 8.56, "shortest_contact_between_layers_Å": 3.51}, "ground_state": {"method": "r²SCAN+rVV10", "program": "dft", "energy_above_hull_meV_per_atom": 36, "magnetic_order": "none"}, "run_times": {"this_property": ["r²SCAN+rVV10 single point, 8 runs (5 atoms): from 11 s (289 k-points, cell with vacuum) to 33 s (289 k-points, spin-polarised, cell with vacuum) on 4 vCPUs (Intel Xeon), summing to 2.9 min.", "r²SCAN+rVV10 single point (5 atoms, 2,312 k-points): 11 s on 16 vCPUs (AMD EPYC).", "r²SCAN+rVV10 relaxation in a fixed cell, 3 runs (5 atoms, 289 k-points, cell with vacuum): from 6 s (4 steps) to 11 s (5 steps) on 16 vCPUs, summing to 25 s.", "r²SCAN+rVV10 single point with band energies (5 atoms, 289 k-points, bands at 172 k-points, cell with vacuum): 6 s on 16 vCPUs (Intel Xeon).", "Together these used 23 vCPU-minutes."]}}